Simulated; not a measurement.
{"formula": "LiSrVF6", "space_group": "P312", "property": "relaxed structure and formation energy", "method": {"name": "r²SCAN+U (U = 1 eV on V)", "program": "dft", "known_error": "On oxides and halides with a U in our tests, it missed measured formation enthalpies by 0.03 eV per atom and volumes by 1% on average. Its competing phases and elements may have used any of our builds. Put on one zero, their energies agreed within 0.13 meV per atom in nine of ten, but about one magnetic run in fifty ended in another state."}, "notes": ["A learned potential took the relaxation's first steps, and DFT finished it. No distortion of lower symmetry was looked for, except any that an order of spins or orbitals brings, so the crystal may be unstable against one.", "The hull is built from a list of measured and predicted phases of these elements, in the same method. Most of those were relaxed by a learned potential and then loosely by DFT, which in a few left the potential's cell as it was.", "The energies of the metals with a U, and of O₂, F₂ and Cl₂, each have a shift that is fitted to measured formation enthalpies.", "In our tests on fluorides of Cr and Co, the method favoured the metal's higher valence by about 0.2 eV per metal atom, which bears on the energy above the hull.", "The formation energy is relative to bcc Li, fcc Sr (ferromagnetic in r²SCAN, unlike the real metal; the moments lower that metal by about 8 meV per Sr atom), V's fitted energy and F₂'s fitted energy.", "In our tests on five chlorides and bromides, the gap in r²SCAN with a U was up to 1.5 eV too narrow. We have tested no fluoride, whose gap may be several eV too narrow.", "r²SCAN+U can choose the wrong magnetic order, or give one to a crystal that really has none."], "caution": "Some of these results are doubtful; see the notes after them.", "structure": {"cell": {"a": 5.197, "c": 5.231}, "sites": [["Li", "1a", 0, 0, 0], ["Sr", "1d", "1/3", "2/3", 0.5], ["V", "1e", "2/3", "1/3", 0], ["F", "6l", 0.3461, 0.0369, 0.791]], "relaxed_in": "r²SCAN+U (U = 1 eV on V)", "before_relaxation": {"source": "a calculated one from the Alexandria database", "space_group": "P312", "cell": {"a": 5.304, "c": 5.277}, "sites": [["Li", "1a", 0, 0, 0], ["Sr", "1d", "1/3", "2/3", 0.5], ["V", "1e", "2/3", "1/3", 0], ["F", "6l", 0.3477, 0.0365, 0.7889]]}}, "values": {"formation_energy_eV_per_atom": -3.557, "energy_above_hull_meV_per_atom": 10, "band_gap_eV": 1.87, "gap_is_direct": false, "least_direct_gap_eV": 1.89, "density_g_per_cm3": 3.52, "volume_Å3_per_atom": 13.6, "magnetic_order": "ferromagnetic", "kind_of_order_is_decided_in_this_method": false, "net_moment_μB_per_formula_unit": 2.0, "dimensions_of_bonding": 3, "is_polar": false, "nearest_neighbours_Å": {"V–F": 1.94, "Li–F": 2.03, "Sr–F": 2.43}, "neighbours": {"Li": "6 F at 2.03 Å [LiF₆ octahedron, angles 80 to 94°]", "Sr": "6 F at 2.43 Å [SrF₆ octahedron, angles 85 to 97°]", "V": "6 F at 1.94 Å [VF₆ octahedron, angles 84 to 93°]", "F": "1 V at 1.94 Å, 1 Li at 2.03 Å and 1 Sr at 2.43 Å"}, "shortest_distances_of_other_pairs_Å": {"Li–V": 3.0, "Li–Sr": 3.98, "Sr–V": 3.98}, "lowest_mixture_of_other_formulas": [{"formula": "Sr2VF7", "space_group": "P2_1/c", "share_of_atoms": 0.556, "formation_energy_eV_per_atom": -3.856, "structure_is_by_analogy": true}, {"formula": "Li3VF6", "space_group": "C2/c", "share_of_atoms": 0.278, "formation_energy_eV_per_atom": -3.204, "structure_is_from": "the Materials Project"}, {"formula": "LiVF4", "space_group": "P2_1/c", "share_of_atoms": 0.167, "formation_energy_eV_per_atom": -3.208, "structure_is_from": "the Materials Project"}], "energy_above_that_mixture_meV_per_atom": 10}, "notes_on_the_results": {"notes": ["The lowest orders that were compared lie within 1 meV per magnetic atom of each other, so in this method the crystal would order only below about 10 K, if at all, unless other pairs of spins couple more strongly.", "Through its 6 F, Li shares edges with 3 V, and corners with 6 Sr. Through its 6 F, Sr shares corners with 6 Li and 6 V. Through its 6 F, V shares edges with 3 Li, and corners with 6 Sr.", "Another structure of this formula, one from the Materials Project in space group P-31c, is level with the crystal, and has nearly the same volume.", "The magnetic order is undecided, since the lowest states are too close to rank with confidence.", "The gap depends on the order: in r²SCAN+U and on the same k-points, another state, with opposed spins and no net moment, has a gap that is 0.05 eV wider.", "Occupations of the d shells' natural orbitals, out of 1 for each spin, with U = 1 eV on V: V, majority 0.99 × 2, 0.20 × 2, 0.11 and minority 0.18 × 2, 0.09, 0.07 × 2.", "The electrons with a U may settle in several states, and this is the lowest that a search found in this cell.", "The band gap is indirect, from M to Γ. Both edges of the gap belong to the majority spin. The least direct gap within one spin lies at M."]}, "run_times": {"relaxation_and_ground_state": ["The learned potential PET-OMat, first guess at the structure, which DFT may not use (9 atoms): 7 s on 4 vCPUs (AMD EPYC).", "r²SCAN+U single point, 14 runs: from 5 s (9 atoms, 81 k-points, spin-polarised) to 21 s (9 atoms, 192 k-points, spin-polarised, light settings) on 4 vCPUs, summing to 2.0 min.", "r²SCAN+U single point, 2 runs (spin-polarised): 19 s (18 atoms, 192 k-points) and 29 s (36 atoms, 48 k-points, light settings) on 16 vCPUs (Intel Xeon).", "r²SCAN+U search for the lowest filling of the orbitals, 2 runs (9 atoms, 3×3×3 k-mesh, spin-polarised, light settings): 7 to 26 s each on 4 vCPUs (Intel Xeon).", "r²SCAN+U relaxation (9 atoms, 81 k-points, spin-polarised, 5 steps): 10 s on 4 vCPUs (AMD EPYC).", "r²SCAN+U single point with band energies (9 atoms, 384 k-points, bands at 66 k-points, spin-polarised): 22 s on 16 vCPUs (Intel Xeon).", "r²SCAN+U single point with band energies (9 atoms, 384 k-points, bands at 15 k-points, spin-polarised): 12 s on 4 vCPUs (AMD EPYC).", "Together these used 31 vCPU-minutes."]}}